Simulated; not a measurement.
{"series": "Crystals of Al with 3 ligands bound by 1 Cl, 1 ligand bound by 1 N", "what_changes": "the ligands, or the crystal's form", "about": "These values are gathered from the members' own records, and the series may have further members that aren't given here. A pair of members is compared in the methods that have both. The methods disagree on it if two put it in opposite orders, each by more than any stated margin, and it's otherwise too close to tell if one is within that margin. Signs are counted likewise. A percentage is null where the mean size is within the margin. Agreement between methods doesn't show that they're right.", "quantities": [{"quantity": "the static energy of sublimation, in kJ/mol", "methods_and_checks": ["Plane-wave PAW DFT in VASP 6.6.1, at 520 eV, without spin–orbit coupling. rev-vdW-DF2 relaxed the crystal, with its cell and in its starting symmetry unless a mode at Γ proved clearly unstable, and the free molecule. r²SCAN-D4, r²SCAN+rVV10 and, in all but the dearest crystals, PBE0-D4 are single points on those structures. The compound is taken to stay this crystal and to evaporate whole: melting, other crystal forms, the loss of a ligand and decomposition weren't calculated, so a value doesn't show that it can be sublimed. In a check against measurements, rev-vdW-DF2 met our marks for enthalpies and temperatures, but missed our mark for changes between like compounds. They're mostly halides, carbonyls, cyclopentadienyls and β-diketonates, with no amide or alkoxide. Some vibrations, single points and gases' shapes were redone after its first scores. On 69 measured crystals the enthalpy's mean error was 13% in rev-vdW-DF2, 13% in r²SCAN-D4, 19% in r²SCAN+rVV10 and 11% in PBE0-D4, with biases of +8%, +3%, +17% and +3%. Part of that is the measurements', as two of one compound differ by 13% on average, in the 39 that have several. In rev-vdW-DF2 the change between 92 like pairs was off by 14 kJ/mol (81% of its mean size), with the right sign in 40 of the 53 changes of 10 kJ/mol or more. On 29, the kelvins at which a measured pressure is reached were off by 8%, 12%, 8% and 12%, in that order of methods, and the pressures by a mean 1.0, 1.6, 1.0 and 1.7 powers of ten. For the 16 metal-organics, hypothetical packings included, log10 of the calculated pressure over the measured one averaged +1.2, +1.9, +0.1 and +2.4, and 9 M(acac)3's entropies of sublimation were 12 to 20% too high, which r²SCAN+rVV10's high enthalpies offset. Hypothetical packings were off by 24% in 25 enthalpies and 15% in 6 temperatures, in rev-vdW-DF2. The worst temperature, ZrBr4's, was off by -44%."], "members": [{"member": "Al(NH3)Cl3 (NH3 is N) in Pbca, COD 1530734", "note": "A second DFT program, our DFT code, repeated 44 early crystals' static energies on the same structures. It differed by a mean 1.5% in r²SCAN+rVV10, but was always lower in rev-vdW-DF2: by 4 to 7% for compounds with carbon, and by up to 18% for halides.", "rev-vdW-DF2": 111.6, "r²SCAN-D4": 107.3, "r²SCAN+rVV10": 113.7, "PBE0-D4": 111.5}, {"member": "Al(py)Cl3 (py is c1ccncc1) in P2_1/c, hypothetical, packed as its analogue in COD 4330861", "rev-vdW-DF2": 115.5, "r²SCAN-D4": 109.4, "r²SCAN+rVV10": 117.0, "PBE0-D4": 114.6}, {"member": "Al(C7H9N)Cl3 (C7H9N is Cc1cncc(C)c1) in P-1, hypothetical, packed as its analogue in COD 7013238", "note": "Free Al(C7H9N)Cl3 has 1 mode under 15 cm⁻¹ in size. Unless it's only a group's turning, such a mode swings too far in the harmonic model, and each may overstate the pressure two to four times.", "rev-vdW-DF2": 124.6, "r²SCAN-D4": 115.6, "r²SCAN+rVV10": 125.4, "PBE0-D4": 118.5}], "agreement": {"margin": 2.0, "all methods": {"on_each_member's_sign": {"agree": 3, "disagree": 0}, "on_each_pair's_order": {"agree": 3, "disagree": 0}}, "r²SCAN-D4 against rev-vdW-DF2": {"on_each_member's_sign": {"agree": 3, "disagree": 0}, "on_each_pair's_order": {"agree": 3, "disagree": 0}, "mean_difference": -6.47, "mean_absolute_difference_as_percent_of_the_mean_size": 5.5, "mean_absolute_difference_in_changes_between_members_as_percent_of_their_mean_size": 36.2}, "r²SCAN+rVV10 against rev-vdW-DF2": {"on_each_member's_sign": {"agree": 3, "disagree": 0}, "on_each_pair's_order": {"agree": 3, "disagree": 0}, "mean_difference": 1.47, "mean_absolute_difference_as_percent_of_the_mean_size": 1.3, "mean_absolute_difference_in_changes_between_members_as_percent_of_their_mean_size": 10.0}, "PBE0-D4 against rev-vdW-DF2": {"on_each_member's_sign": {"agree": 3, "disagree": 0}, "on_each_pair's_order": {"agree": 3, "disagree": 0}, "mean_difference": -2.37, "mean_absolute_difference_as_percent_of_the_mean_size": 2.0, "mean_absolute_difference_in_changes_between_members_as_percent_of_their_mean_size": 46.2}}}, {"quantity": "the temperature at which the crystal's vapour pressure is 133 Pa, in K", "methods_and_checks": ["Plane-wave PAW DFT in VASP 6.6.1, at 520 eV, without spin–orbit coupling. rev-vdW-DF2 relaxed the crystal, with its cell and in its starting symmetry unless a mode at Γ proved clearly unstable, and the free molecule. r²SCAN-D4, r²SCAN+rVV10 and, in all but the dearest crystals, PBE0-D4 are single points on those structures. The compound is taken to stay this crystal and to evaporate whole: melting, other crystal forms, the loss of a ligand and decomposition weren't calculated, so a value doesn't show that it can be sublimed. Every method shares rev-vdW-DF2's harmonic vibrations. The crystal has no thermal expansion or disorder, which overstates the entropy of sublimation and the pressure. The gas is ideal, with one conformer and any mirror image. Above its melting point the real pressure is the liquid's, which is lower. In a check against measurements, rev-vdW-DF2 met our marks for enthalpies and temperatures, but missed our mark for changes between like compounds. They're mostly halides, carbonyls, cyclopentadienyls and β-diketonates, with no amide or alkoxide. Some vibrations, single points and gases' shapes were redone after its first scores. On 69 measured crystals the enthalpy's mean error was 13% in rev-vdW-DF2, 13% in r²SCAN-D4, 19% in r²SCAN+rVV10 and 11% in PBE0-D4, with biases of +8%, +3%, +17% and +3%. Part of that is the measurements', as two of one compound differ by 13% on average, in the 39 that have several. In rev-vdW-DF2 the change between 92 like pairs was off by 14 kJ/mol (81% of its mean size), with the right sign in 40 of the 53 changes of 10 kJ/mol or more. On 29, the kelvins at which a measured pressure is reached were off by 8%, 12%, 8% and 12%, in that order of methods, and the pressures by a mean 1.0, 1.6, 1.0 and 1.7 powers of ten. For the 16 metal-organics, hypothetical packings included, log10 of the calculated pressure over the measured one averaged +1.2, +1.9, +0.1 and +2.4, and 9 M(acac)3's entropies of sublimation were 12 to 20% too high, which r²SCAN+rVV10's high enthalpies offset. Hypothetical packings were off by 24% in 25 enthalpies and 15% in 6 temperatures, in rev-vdW-DF2. The worst temperature, ZrBr4's, was off by -44%."], "members": [{"member": "Al(NH3)Cl3 (NH3 is N) in Pbca, COD 1530734", "note": "A second DFT program, our DFT code, repeated 44 early crystals' static energies on the same structures. It differed by a mean 1.5% in r²SCAN+rVV10, but was always lower in rev-vdW-DF2: by 4 to 7% for compounds with carbon, and by up to 18% for halides.", "rev-vdW-DF2": 451.0, "r²SCAN-D4": 433.0, "r²SCAN+rVV10": 460.0, "PBE0-D4": 451.0}, {"member": "Al(C7H9N)Cl3 (C7H9N is Cc1cncc(C)c1) in P-1, hypothetical, packed as its analogue in COD 7013238", "note": "Free Al(C7H9N)Cl3 has 1 mode under 15 cm⁻¹ in size. Unless it's only a group's turning, such a mode swings too far in the harmonic model, and each may overstate the pressure two to four times.", "rev-vdW-DF2": 422.0, "r²SCAN-D4": 389.0, "r²SCAN+rVV10": 425.0, "PBE0-D4": 399.0}], "agreement": {"margin": 5.0, "all methods": {"on_each_member's_sign": {"agree": 2, "disagree": 0}, "on_each_pair's_order": {"agree": 1, "disagree": 0}}, "r²SCAN-D4 against rev-vdW-DF2": {"on_each_member's_sign": {"agree": 2, "disagree": 0}, "on_each_pair's_order": {"agree": 1, "disagree": 0}, "mean_difference": -25.5, "mean_absolute_difference_as_percent_of_the_mean_size": 5.8, "mean_absolute_difference_in_changes_between_members_as_percent_of_their_mean_size": 51.7}, "r²SCAN+rVV10 against rev-vdW-DF2": {"on_each_member's_sign": {"agree": 2, "disagree": 0}, "on_each_pair's_order": {"agree": 1, "disagree": 0}, "mean_difference": 6.0, "mean_absolute_difference_as_percent_of_the_mean_size": 1.4, "mean_absolute_difference_in_changes_between_members_as_percent_of_their_mean_size": 20.7}, "PBE0-D4 against rev-vdW-DF2": {"on_each_member's_sign": {"agree": 2, "disagree": 0}, "on_each_pair's_order": {"agree": 1, "disagree": 0}, "mean_difference": -11.5, "mean_absolute_difference_as_percent_of_the_mean_size": 2.6, "mean_absolute_difference_in_changes_between_members_as_percent_of_their_mean_size": 79.3}}}]}